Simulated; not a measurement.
{"property": "how strain changes a point defect's energies", "host": "bcc W", "formula": "W", "defect": "S on a site of W", "symbol": "S_W", "method": "Plane-wave PAW DFT, in a supercell of 128 sites with 6×6×6 k-points, Methfessel–Paxton smearing of 0.2 eV and the defect's own symmetry, at 0 K and without vibrations, dispersion or spin–orbit coupling. It started on that site and was rattled and relaxed, and no other site was searched. PBEsol relaxed the atoms to 0.005 eV/Å without strain, and to 0.01 at each strain of the series. r²SCAN and RPBE each moved the atoms again, without strain. Each method has its own lattice and elastic constants, and its cutoff's middle is 390 eV in PBEsol, 450 eV in r²SCAN and 390 eV in RPBE. Each relaxed cell was searched for lower electronic states of that symmetry. A strained one starts from the unstrained structure and magnetic order, so another form may come lower under strain. Dipoles come from the stress less the perfect supercell's, averaged over the defect's own symmetry.", "known_error": "On about 4×4×4 k-points the main method (PBEsol, or RPBE in Fe, Co and Ni) missed 63 measured volumes of solutes and vacancies in elemental metals by just over 25% of their mean size on average, with every clear sign right, which narrowly fails a mark that was set beforehand. It was worst in iron and for both vacancies that were checked, whose contractions came out about twice the measured ones. No compound was checked. The series' departures from straight lines depend on the k-mesh, and are unsure.", "definitions": "Strain and stress are positive in tension. The conventional cell's a lies along x and its b in the plane of x and y, and tensors are listed as xx, yy, zz, yz, xz and xy. The elastic dipole is minus the formation energy's slope in the strain, with the atoms' chemical potentials fixed. The relaxation volume is that energy's slope in the pressure, where 1 Å³ is 6.24 meV/GPa. It's the crystal's change of volume at a fixed number of sites. An atom's listed neighbours are only its nearest, and may leave out bonds that are over about a tenth longer. Under biaxial strain the crystal is a film on the named plane with a free face, and under uniaxial stress a bar along the named direction with free sides, both by linear elasticity. Slopes are for the printed orientation under each equivalent plane or direction. The series takes at each sign the one that lowers the energy most, as if the defect could turn.", "notes": [], "host_crystal": {"space_group": "Im-3m", "a_b_c_Å": {"PBEsol": [3.154, 3.154, 3.154], "r²SCAN": [3.169, 3.169, 3.169], "RPBE": [3.197, 3.197, 3.197]}, "volume_per_atom_Å3": {"PBEsol": 15.69, "r²SCAN": 15.91, "RPBE": 16.34}, "bulk_modulus_GPa": {"PBEsol": 322, "r²SCAN": 319, "RPBE": 293}, "elastic_constants_in_PBEsol_GPa": {"C11": 549, "C12": 209, "C44": 149}}, "structure_in_PBEsol": {"point_group_within_0.04_Å": "4mm", "in_words": "One S has 4 W at 2.50 Å, and lies 0.39 Å from a site of W, which in the perfect crystal has 8 neighbours at a mean 2.73 Å.", "nearest_atoms_Å": ["S 0.00 0.00 0.00", "W 1.17 1.56 -1.56", "W 1.17 1.56 1.56", "W 1.17 -1.56 1.56", "W 1.17 -1.56 -1.56"]}, "Bader_charges_and_volumes_in_PBEsol": "S -0.89 e and 15.0 Å³", "elastic_dipole_eV": {"PBEsol": [-4.0, -3.4, -3.4, 0.0, 0.0, 0.0], "r²SCAN": [-2.3, -1.8, -1.8, 0.0, 0.0, 0.0], "RPBE": [-2.1, -1.5, -1.5, 0.0, 0.0, 0.0]}, "relaxation_volume_Å3": {"PBEsol": -1.8, "r²SCAN": -1.0, "RPBE": -0.9}, "slopes_of_the_formation_energy": {"meV_per_%_of_biaxial_strain": {"(1 1 0), (1 -1 0), (1 0 -1), (1 0 1)": {"PBEsol": 40, "r²SCAN": 21, "RPBE": 18}, "(0 1 -1), (0 1 1)": {"PBEsol": 46, "r²SCAN": 26, "RPBE": 24}}, "meV_per_%_of_strain_under_uniaxial_stress": {"[1 0 0]": {"PBEsol": 21, "r²SCAN": 13, "RPBE": 13}, "[0 1 0], [0 0 1]": {"PBEsol": 13, "r²SCAN": 7, "RPBE": 5}}}, "agreement_of_the_methods": "Each of the defect's volumes and slopes has 3 methods. Of the 5 that aren't close to zero, they agree on every sign, and their range is a median 48% of the largest size.", "series_in_PBEsol": {"hydrostatic_pressure": {"volume_change_%": [-1.5, 0.0, 1.5], "pressure_GPa": [5.0, 0.0, -4.67], "defect": {"change_in_formation_energy_meV": [-64, 0, 43], "mean_distance_from_S_to_its_4_nearest_W_Å": [2.51, 2.501, 2.494]}}, "biaxial_strain_on_(1 1 0)_unless_another_is_named": {"strain_%": [-2.0, -1.0, 0.0, 1.0, 2.0], "stress_GPa": [-12.59, -5.97, 0.0, 5.35, 10.14], "volume_change_per_unit_strain": 1.17, "defect": {"plane": ["(0 1 -1)", "(0 1 -1)", null, "(1 1 0)", "(1 1 0)"], "change_in_formation_energy_meV": [-174, -67, 0, 12, -18], "mean_distance_from_S_to_its_4_nearest_W_Å": [2.53, 2.51, 2.501, 2.502, 2.511]}}, "uniaxial_stress_along_[1 0 0]_unless_another_is_named": {"strain_%": [-1.0, 0.0, 1.0], "stress_GPa": [-4.45, 0.0, 4.21], "volume_change_per_unit_strain": 0.45, "defect": {"direction": ["[1 0 0]", null, "[0 1 0]"], "change_in_formation_energy_meV": [-32, 0, 3], "mean_distance_from_S_to_its_4_nearest_W_Å": [2.504, 2.501, 2.5]}}}, "run_times": ["PBEsol relaxation, in the DFT code (128 atoms): 96 s on 32 vCPUs (Intel Xeon).", "PBEsol relaxation and search for lower states of the perfect supercell, in the DFT code (128 atoms): 66 s on 32 vCPUs (AMD EPYC).", "PBEsol relaxation and search for lower states, in the DFT code (128 atoms): 916 s on 32 vCPUs (Intel Xeon).", "PBEsol relaxations and searches for lower states under strain of the perfect supercell, in the DFT code, 5 runs (128 atoms): 230 to 948 s each on 32 vCPUs (AMD EPYC).", "PBEsol relaxations and searches for lower states under strain, in the DFT code, 3 runs (128 atoms): 2,224 to 6,672 s each on 32 vCPUs (AMD EPYC, AMD EPYC 9755, Intel Xeon).", "PBEsol relaxations and searches for lower states under strain, in the DFT code, in which at least one calculation stopped for want of memory (128 atoms): 743 s on 32 vCPUs (Intel Xeon).", "r²SCAN relaxation and search for lower states of the perfect supercell, in the DFT code (128 atoms): 96 s on 32 vCPUs (AMD EPYC).", "r²SCAN relaxation and search for lower states, in the DFT code (128 atoms): 1,464 s on 32 vCPUs (Intel Xeon).", "RPBE relaxation and search for lower states of the perfect supercell, in the DFT code (128 atoms): 68 s on 32 vCPUs (AMD EPYC).", "RPBE relaxation and search for lower states, in the DFT code (128 atoms): 658 s on 32 vCPUs (AMD EPYC)."]}